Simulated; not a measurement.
{"formula": "CaLaNiZn", "space_group": "Amm2", "property": "optical response and colour of a metal", "method": {"name": "r²SCAN", "program": "dft", "known_error": "In our tests on 21 metals, its reflectance near 633 nm missed the measured one by 4 percentage points in the median, but by 19 to 28 in copper, TiN and AuAl₂, and in an earlier test by 38 in VN."}, "notes": ["The spectrum is that of independent particles, without local fields or spin–orbit coupling. The free electrons' damping isn't calculated, but taken as 0.1 eV. The transitions between bands are smeared by 0.1 eV, and their lifetimes, which would smooth peaks and dips, are left out.", "A reflectance is a flat surface's at normal incidence, and the colour is that of its mirror reflection in daylight. They and ε are means over polarisations. The film is free-standing and has that mean ε, and the sunlight is AM1.5G. The sphere is far smaller than the wavelength, and a value for a range is a mean over photon energy.", "r²SCAN misplaces the f levels of La, so the transitions from or to them are unreliable.", "The lowest plasmon is taken as the first energy at which ε₁ rises through zero with an ε₂ under 2, or under 5 if that zero is sharp. The strongest peak of energy loss can lie far higher. Over 8 eV ε₁ often grazes zero, so the plasmon can be many eV wide, and another zero could have counted. Its energy hasn't been tested against measurement."], "structure": {"cell": {"a": 4.009, "b": 4.054, "c": 12.005}, "sites": [["Ca", "2a", 0, 0, 0], ["La", "2b", 0.5, 0, 0.2812], ["Ni", "2a", 0, 0, 0.7185], ["Zn", "2b", 0.5, 0, 0.5838]], "relaxed_in": "r²SCAN", "starting_structure": "a calculated one from the Alexandria database"}, "values": {"unscreened_plasma_energy_of_free_electrons_eV": 2.93, "least_unscreened_plasma_energy_over_polarisations_eV": 2.85, "polarisation_of_plasmon_and_onset": "none, as they are those of the mean ε", "lowest_plasmon_eV": 11.44, "interband_onset_eV": null, "reflectance_percent": {"450 nm": 54, "550 nm": 58, "633 nm": 60, "650 nm": 59}, "permittivity_at_633_nm": {"ε1": -7.0, "ε2": 18}, "interband_ε2": {"0.5 eV": 103, "0.75 eV": 66, "1 eV": 42, "1.25 eV": 24, "1.5 eV": 24, "2 eV": 17, "3 eV": 9.8, "5 eV": 2.8}, "plasmonic_quality_−ε1/ε2_at_633_nm": 0.39, "colour_CIELAB": {"L*": 81, "a*": 0, "b*": 3, "C*": 3}, "sunlight_absorbed_by_an_opaque_piece_percent": 37, "daylight_through_a_10_nm_film_percent": 28, "width_of_hyperbolic_range_eV": 0.0, "absorption_of_a_small_sphere_in_water_um2_per_um3": {"400 to 700 nm": 21, "700 to 1350 nm": 5.6}, "mean_interband_ε2_from_800_to_2500_nm": 47}, "ground_state": {"method": "r²SCAN", "program": "dft", "energy_above_hull_meV_per_atom": 41, "magnetic_order": "none"}, "notes_on_the_results": {"notes": ["The free electrons' plasma energy is 2.93 eV (2.9 along a, 2.8 along b and 3.0 along c). The mean ε₁ first rises through zero at 0.25 eV, but with an ε₂ of 108 that is too damped to count as a plasmon. The lowest zero that is sharp, or has little loss, is the plasmon at 11.44 eV.", "Up to 8 eV, the mean ε₂ of the transitions between bands has local peaks of 106 at 0.5 eV and 3.5 at 6.7 eV. It is already over 1 at 0.3 eV, the lowest energy that is looked at, so no onset is given. A clear window, in which it stays under 1 just above the plasmon, is looked for only where the plasmon lies under 5 eV.", "At 633 nm, by axis, ε is −7.5 + 24i along a, −10 + 19i along b and −2.9 + 11i along c. Depending on the polarisation, it reflects 63% along a, 65% along b and 50% along c, a contrast of 15 points.", "Between 0.5 and 5 eV, a small sphere of it in water absorbs with its most prominent peak at 4.82 eV, where its cross-section for each volume is 138 μm² per μm³ and ε is −2.9 + 2.4i for the polarisation that absorbs most. The sphere's plasmon needs ε₁ near −3.5 and a small ε₂.", "From 5.89 eV to 6.71 eV, ε₁ is negative for one polarisation and positive for another, and that is the widest of several such stretches. But to count as hyperbolic it has to be larger in size than ε₂ in both, and no such range is 0.05 eV wide. Within that stretch it comes nearest at 6.52 eV, where ε is −0.99 + 3.1i along a, −0.99 + 2.8i along b and 1.1 + 3.7i along c."]}, "run_times": {"this_property": ["r²SCAN single point with independent-particle optics (4 atoms, 648 k-points, 324-point k-mesh for the optics, 76 bands, k·p interpolation between the k-points): 57 s on 4 vCPUs (AMD EPYC)."]}}